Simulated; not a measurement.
{"formula": "Ba3Bi2(PO4)4", "space_group": "C2/c", "property": "point defect", "of": {"defect": "La on Ba's site", "site": ["Ba", "4e", 0, 0.0548, 0.25]}, "method": {"name": "HSE06 supercell at one k-point, with the atoms held where r²SCAN left them after a search in PBEsol, and corrected for its size", "program": "VASP 6.6.1, with our DFT code for the band gap and the permittivities, and pydefect 0.10.1 for the correction"}, "notes": ["This La has its usual valence at a charge of +1, so at −1 the last electrons may be trapped on the host's atoms beside it. Only the nearest neighbours are listed, so longer bonds may be left out.", "In such a compound of Bi, HSE06's gap may be too wide as well as too narrow, and the levels' depths err with it.", "The remaining notes are on the crystal's structure and ground state.", "With spin–orbit coupling a gap in r²SCAN is usually too narrow, so it needn't be nearer the real one than the gap without."], "caution": "Some of these results are doubtful; see the notes after them.", "structure": {"cell": {"a": 20.474, "b": 8.804, "c": 8.739, "beta": 109.99}, "sites": [["Ba", "4e", 0, 0.0548, 0.25], ["Ba", "8f", 0.2166, 0.0622, 0.7744], ["Bi", "8f", 0.0812, 0.4418, 0.6843], ["P", "8f", 0.1112, 0.2127, 0.9876], ["P", "8f", 0.1447, 0.3061, 0.4508], ["O", "8f", 0.0651, 0.319, 0.4031], ["O", "8f", 0.0737, 0.0889, 0.0467], ["O", "8f", 0.0795, 0.3736, -0.0034], ["O", "8f", 0.0949, 0.1934, 0.7987], ["O", "8f", 0.1695, 0.4263, 0.3517], ["O", "8f", 0.1733, 0.358, 0.6347], ["O", "8f", 0.1708, 0.1485, 0.4386], ["O", "8f", 0.1896, 0.2079, 0.0731]], "relaxed_in": "r²SCAN", "starting_structure": "a measured one from the Crystallography Open Database"}, "values": {"host_band_gap_eV": 5.54, "stable_charges": [1, -1], "transition_levels": [{"charges": "+1/-1", "above_valence_band_eV": 4.1, "below_conduction_band_eV": 1.43}]}, "ground_state": {"method": "r²SCAN", "program": "our DFT code", "energy_above_hull_meV_per_atom": 0, "magnetic_order": "none"}, "notes_on_the_results": {"notes": ["Charges from +1 to −1 were calculated, in a supercell of 100 atoms whose images lie 11.1 Å apart. There, at one mean-value k-point, away from Γ, VASP relaxed 13 defect structures with PBEsol, and then, with r²SCAN, the best at each charge that the defect held. A relaxation stops, often at its first step in the second functional, once it is predicted to gain under 4 meV more in the first or 8 meV in the second, and that gain is counted. One that runs out of steps may have up to 50 meV left. The size correction (after Kumagai and Oba) uses a static permittivity of 9 to 26 by axis. Of two sites it is on the one that is lowest at a charge of +1, by 0.36 eV in PBEsol. Its other charges were started only there, and on another site its levels may differ.", "VASP then ran HSE06 on three of the defect's structures and on the perfect cell, with the atoms held. Those are the states that were stable in r²SCAN or might become so, with any other spin that lay lowest in PBEsol but that neither of the two could hold, and the hybrid hasn't tested any other charge. The valence-band top is the perfect cell's highest level, moved by r²SCAN's step from its k-point to the true top, and the gap of 5.5 eV is HSE06's by our DFT code. These values leave out spin–orbit coupling, which narrows the ground state's gap by 0.78 eV.", "As the Fermi level rises through the gap, the defect's charge goes from +1 to −1. (+1/−1) lies 4.10 eV above the valence-band top and 1.43 eV below the conduction-band bottom. It takes more than one electron at once (negative U), and there the charge 0 lies 0.33 eV higher.", "Counting from the valence-band top, the study from r²SCAN's energies, in the same gap, has (+1/0) at 3.88 eV; (0/−1) unsettled at 4.39 eV. That study's energy at a charge of 0 isn't plain r²SCAN's, whose self-interaction tends to spread a carrier. The trapped electron's energy is taken from its orbital, as calculated in the same structure without that carrier.", "At a charge of +1, it has 8 O at 2.53 to 2.75 Å, where Ba had 8 O at 2.71 to 2.86 Å. At a charge of −1, it has 9 O at 2.50 to 3.04 Å, where Ba had 8 O at 2.71 to 2.86 Å, and 2 O atoms have moved 0.7 to 0.8 Å off their sites.", "With self-interaction taken out, the study in r²SCAN traps an electron 1.65 eV from the conduction-band bottom, at a charge of 0. Methods can differ by half an eV or more on such a carrier, even on one structure.", "At a charge of −1 at least one starting structure didn't settle, or rearranged the whole cell, and is left out. Where La has a partly filled d or f shell, its levels are less sure, since its structures and spins come from semilocal functionals, and a hybrid too can misplace such a shell.", "The remaining notes are on the crystal's structure and ground state.", "The ground state's band edges weren't searched for again with spin–orbit coupling, so its gap with that may be too wide.", "Without spin–orbit coupling, a wide gap in r²SCAN of an oxide of Bi is typically within about 10% of the measured edge of absorption."], "on_the_method": {"known_error": "Twenty donors' levels were 0.13 eV from measured ones on average, but the eight deeper than 0.1 eV were 0.3 off and the worst 1.2."}}, "run_times": {"this_property": ["Our DFT code, r²SCAN single point (50 atoms, 16 k-points): 9 s on 16 vCPUs (AMD EPYC).", "Our DFT code, HSE06 single point with band energies (50 atoms, 9 k-points, bands at 2 k-points): 3.1 min on 16 vCPUs (AMD EPYC).", "Our DFT code, r²SCAN single point with band energies (50 atoms, 32 k-points, bands at 4 k-points): 10 s on 16 vCPUs (AMD EPYC).", "Our DFT code, r²SCAN DFPT Γ-point phonons, permittivity and Born charges with their ground state (50 atoms, 16 k-points, further k-points of its own for the field's response): 2.1 min on 16 vCPUs (AMD EPYC).", "pydefect, finite-size charge corrections, 23 runs: 2 to 4 s each on 4 vCPUs, summing to 56 s.", "Its runs, timed or not, include those on the perfect crystal, and the semilocal search for the defect's structures."]}}